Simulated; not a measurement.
{"capacitor": "A film of tetragonal (P4mm) BaTiO₃ (001), 17 cation planes thick, ending in TiO₂, at the polar bulk's lattice, on SrO-ended SrRuO₃(001) and under SrO-ended SrMoO₃(001)", "model": "It's a periodic stack at 0 K, which starts as one domain with abrupt, coherent interfaces, though the search may move their outermost anions. The two electrodes' slabs touch across the cell's boundary, which shorts the capacitor. The cell's area is 15.7 Å², each plane has 1 of the film's cations, and the electrodes are strained onto it. All but three planes at each face of the film move sideways as one, so in its middle the octahedra can't tilt, nor the film polarise in its plane. Each electrode is centred on the fourfold axis of a simple perovskite's cell, and the stack is held to whatever symmetry it has.", "method": "Plane-wave PAW DFT in VASP 6.6.1 at 520 eV, with 6 irreducible k-points, Gaussian smearing of 0.15 eV and no spin. For each face the learned potential PET-MAD proposed structures, from the registries that keep a simple perovskite's fourfold axis, at one orientation of the electrode. PET-MAD alone chose the two electrodes' registry on each other. The whole stack's atoms and its third cell vector were then relaxed in r²SCAN+rVV10, with PET-MAD proposing the steps. Every other method is a single point on that structure. A barrier is the distance from the Fermi level to the film's band edge, extrapolated to its outermost cations along the straight line of the electrostatic potential at its middle's atoms, whose slope is the field. In a polar (001) fluorite that line is fitted with a tail from each face, which falls to 31% a plane, so its field is the one that the middle would have without the faces' distortions. r²SCAN+rVV10's edges are those of a crystal that repeats the film's middle, on a Γ-centred mesh and without spin–orbit coupling. Each other method's edges are those, moved by its difference from r²SCAN+rVV10 in the bulk. r²SCAN+rVV10, PBEsol, LDA and RPBE, whose gaps are too small, are each self-consistent in the whole stack, as is TASK, whose gap is wider. The values with HSE06's edges keep r²SCAN+rVV10's potential and Fermi level in the stack. The polarisation is the Berry phase of the crystal that repeats the middle, and the displacement field adds the electrons' response to the film's field, by PBEsol's optical permittivity. A layer's offset is null where it lacks a fifth or more of the bulk's anions. A contact is a pair within 1.2 times the sum of its covalent radii, and isn't a bond where anions lie between two metals.", "known_errors": "These ideal interfaces miss our marks against measured ones, which are rough, oxidised and full of defects. Our 52 barriers with HSE06's edges are a mean of 0.6 eV (28%) off, counting three that we couldn't calculate as wholly wrong, and their changes between electrodes 0.47 eV (94%), with 71% of signs right. In GaN the Fermi level always came out too near the valence band, by up to 1.2 eV. In our own tests, HSE06 in the whole stack differed from its edges alone by a mean of 0.15 eV, and by up to 0.7 (25%). An electrode twice as thick moved two stacks' barriers by up to 0.07 eV (3%), and Quantum ESPRESSO matched VASP's PBEsol barriers to a mean of 0.01 eV (under 1%). The barriers' changes on switching also miss our mark. Eight are a mean of 0.7 eV (130%) from measured ones, which is worse than guessing no change. SrRuO₃'s screening length on BaTiO₃ is 2.1 and 3.4 times two measured ones. An electrode twice as thick moved two stacks' changes by 0.05 eV (14 and 10%). Faces of nearly the same energy can have very different barriers, and the search can miss a lower one. Between HfO₂, Hf₀.₅Zr₀.₅O₂ and ZrO₂ on one electrode, beyond the usual shift between those films, 30% of the barriers differed by over 0.25 eV (14% of their mean), and the worst by 2.5 eV, which can reverse the change on switching. So such a difference may come from the face that was found, and not from the film or electrode.", "numerical_checks": {"polarised_upwards": "The relaxation took 8 DFT points, and left a largest force of 0.018 eV/Å. A single point with spin ended with moments of up to 1.40 µB, on Ru, and an energy 1.093 eV a cell lower. A finer k-mesh moves PBEsol's barriers by up to 0.066 eV (3.6% of its gap), and the voltage across the film from 0.242 to 0.145 V (by 40%). Spin moves r²SCAN+rVV10's barriers by up to 0.153 eV (6.9% of its gap), and the voltage across the film from 0.181 to 0.241 V (by 33%).", "polarised_downwards": "The relaxation took 7 DFT points, and left a largest force of 0.016 eV/Å. A single point with spin ended with moments of up to 1.40 µB, on Ru, and an energy 1.095 eV a cell lower. A finer k-mesh moves PBEsol's barriers by up to 0.062 eV (3.4% of its gap), and the voltage across the film from 0.259 to 0.161 V (by 38%). Spin moves r²SCAN+rVV10's barriers by up to 0.156 eV (7.0% of its gap), and the voltage across the film from 0.204 to 0.268 V (by 31%)."}, "doubts": ["Some of these results are doubtful; see the notes after them."], "the_film's_bulk": {"lattice": "stress-free", "atoms_in_its_cell": 5, "that_cell's_r²SCAN+rVV10_edges_A": [3.965, 3.965, 4.061], "angles_deg": [90.0, 90.0, 90.0], "gaps_eV": {"r²SCAN+rVV10": 2.23, "PBEsol": 1.83, "LDA": 1.78, "RPBE": 1.91, "TASK": 2.62, "HSE06": 3.33}, "the_polar_phase's_r²SCAN+rVV10_polarisation_across_the_film_uC_per_cm2": 34.4, "its_PBEsol_optical_permittivity": 5.65}, "the_bottom_electrode": {"crystal": "cubic perovskite SrRuO₃", "face": "SrO-ended SrRuO₃(001)", "r²SCAN+rVV10_bulk_a_b_c_A": [3.919, 3.919, 3.919], "principal_strains_to_fit_the_film_percent": [1.2, 1.2], "atomic_planes": 7, "atoms_in_its_first_plane": {"Sr": 1, "O": 1}}, "the_top_electrode": {"crystal": "cubic perovskite SrMoO₃", "face": "SrO-ended SrMoO₃(001)", "r²SCAN+rVV10_bulk_a_b_c_A": [3.982, 3.982, 3.982], "principal_strains_to_fit_the_film_percent": [-0.4, -0.4], "atomic_planes": 7, "atoms_in_its_first_plane": {"Sr": 1, "O": 1}}, "polarised_upwards": {"outcome": "Its polarisation reversed.", "between_the_outermost_cation_planes_A": 32.39, "barriers_at_the_bottom_and_top_eV": {"HSE06's edges on r²SCAN+rVV10's line-up": {"for_electrons": [0.58, 0.76], "for_holes": [2.75, 2.57]}, "r²SCAN+rVV10": {"for_electrons": [0.19, 0.37], "for_holes": [2.04, 1.85]}, "PBEsol": {"for_electrons": [0.02, 0.26], "for_holes": [1.8, 1.56]}, "LDA": {"for_electrons": [-0.02, 0.24], "for_holes": [1.79, 1.54]}, "RPBE": {"for_electrons": [0.06, 0.3], "for_holes": [1.84, 1.6]}, "TASK": {"for_electrons": [0.29, 0.51], "for_holes": [2.33, 2.11]}, "PBEsol_on_a_finer_k-mesh": {"for_electrons": [0.05, 0.19], "for_holes": [1.77, 1.63]}, "r²SCAN+rVV10_with_spin": {"for_electrons": [0.03, 0.28], "for_holes": [2.19, 1.95]}}, "upward_field_in_the_film_MV_per_cm": {"r²SCAN+rVV10": 0.6, "PBEsol": 0.7, "LDA": 0.8, "RPBE": 0.7, "TASK": 0.7}, "r²SCAN+rVV10_in_the_middle": {"upward_polarisation_of_its_structure_at_no_field_uC_per_cm2": -31.8, "upward_displacement_field_uC_per_cm2": -31.6, "strain_across_the_film_percent": -0.3}, "r²SCAN+rVV10_cation_planes_from_the_bottom": {"height_A": [0.0, 2.06, 4.02, 6.11, 8.07, 10.16, 12.12, 14.21, 16.17, 18.26, 20.22, 22.31, 24.27, 26.36, 28.32, 30.39, 32.39], "cations'_offset_above_their_layer's_anions_A": [-0.09, -0.12, -0.13, -0.11, -0.13, -0.11, -0.13, -0.11, -0.13, -0.11, -0.13, -0.11, -0.13, -0.12, -0.13, -0.13, -0.14], "that_offset_in_the_bulk_A": [0.14, 0.13, 0.14, 0.13, 0.14, 0.13, 0.14, 0.13, 0.14, 0.13, 0.14, 0.13, 0.14, 0.13, 0.14, 0.13, 0.14], "states_at_the_Fermi_level_per_eV_and_cation": [0.076, 0.0013, 0.0043, 3e-05, 0.00031, 1.7e-06, 2.5e-05, 1.4e-07, 3.8e-06, 2e-07, 1.7e-05, 2.9e-06, 0.00025, 4.8e-05, 0.004, 0.0011, 0.076], "cations'_mean_Bader_charge_e": [2.28, 1.56, 2.29, 1.56, 2.29, 1.56, 2.29, 1.56, 2.29, 1.56, 2.29, 1.56, 2.29, 1.56, 2.29, 1.56, 2.29]}, "r²SCAN+rVV10_interfaces": {"bottom": {"outermost_cations_to_the_electrode's_first_plane_A": 1.88, "that_plane's_buckling_A": 0.12, "outermost_non-metals'_heights_beyond_those_cations_A": {"O": [-0.09, -0.09]}, "contacts_from_the_film_to_the_electrode": [{"pair": "Ti–O", "per_nm2": 6.4, "shortest_and_mean_A": [1.82, 1.82]}, {"pair": "O–Sr", "per_nm2": 25.4, "shortest_and_mean_A": [2.84, 2.84]}, {"pair": "Ti–Sr", "per_nm2": 25.4, "shortest_and_mean_A": [3.41, 3.41]}, {"pair": "Ba–Sr", "per_nm2": 6.4, "shortest_and_mean_A": [3.99, 3.99]}], "Bader_charge_of_the_electrode's_nearer_half_e_per_nm2": 0.53, "outermost_non-metals'_mean_Bader_charges_e": {"O": -1.32}, "search": "Of 2 structures relaxed on PET-MAD, no other was distinct and low enough to try in DFT."}, "top": {"outermost_cations_to_the_electrode's_first_plane_A": 1.96, "that_plane's_buckling_A": 0.17, "outermost_non-metals'_heights_beyond_those_cations_A": {"O": [0.14, 0.14]}, "contacts_from_the_film_to_the_electrode": [{"pair": "Ti–O", "per_nm2": 6.4, "shortest_and_mean_A": [2.04, 2.04]}, {"pair": "O–Sr", "per_nm2": 25.4, "shortest_and_mean_A": [2.64, 2.64]}, {"pair": "Ti–Sr", "per_nm2": 25.4, "shortest_and_mean_A": [3.37, 3.37]}, {"pair": "Ba–Sr", "per_nm2": 6.4, "shortest_and_mean_A": [3.87, 3.87]}], "Bader_charge_of_the_electrode's_nearer_half_e_per_nm2": 2.11, "outermost_non-metals'_mean_Bader_charges_e": {"O": -1.32}, "search": "Of 2 structures relaxed on PET-MAD, no other was distinct and low enough to try in DFT."}}, "r²SCAN+rVV10_structure": {"formula": "Ti9O46Ba8Sr8Mo3Ru3", "cell_A": [[3.965, 0.0, 0.0], [0.0, 3.965, 0.0], [-1.983, -1.983, 62.227]], "atoms_x_y_z_A": "O 1.98 1.98 -13.67; Sr 3.97 3.97 -13.33; Ru 1.98 1.98 -11.65; O 3.97 1.98 -11.64; O 1.98 3.97 -11.64; O 1.98 1.98 -9.66; Sr 3.97 3.97 -9.62; Ru 1.98 1.98 -7.72; O 3.97 1.98 -7.71; O 1.98 3.97 -7.71; Sr 3.97 3.97 -5.79; O 1.98 1.98 -5.77; Ru 1.98 1.98 -3.82; O 3.97 1.98 -3.76; O 1.98 3.97 -3.76; Sr 3.97 3.97 -1.94; O 1.98 1.98 -1.82; Ti 1.98 1.98 0.00; O 1.98 3.97 0.09; O 3.97 1.98 0.09; Ba 3.97 3.97 2.06; O 1.98 1.98 2.18; Ti 1.98 1.98 4.02; O 1.98 3.97 4.15; O 3.97 1.98 4.15; Ba 3.97 3.97 6.11; O 1.98 1.98 6.23; Ti 1.98 1.98 8.07; O 1.98 3.97 8.20; O 3.97 1.98 8.20; Ba 3.97 3.97 10.16; O 1.98 1.98 10.28; Ti 1.98 1.98 12.12; O 1.98 3.97 12.25; O 3.97 1.98 12.25; Ba 3.97 3.97 14.21; O 1.98 1.98 14.33; Ti 1.98 1.98 16.17; O 1.98 3.97 16.30; O 3.97 1.98 16.30; Ba 3.97 3.97 18.26; O 1.98 1.98 18.38; Ti 1.98 1.98 20.22; O 1.98 3.97 20.35; O 3.97 1.98 20.35; Ba 3.97 3.97 22.31; O 1.98 1.98 22.43; Ti 1.98 1.98 24.27; O 1.98 3.97 24.40; O 3.97 1.98 24.40; Ba 3.97 3.97 26.36; O 1.98 1.98 26.48; Ti 1.98 1.98 28.32; O 1.98 3.97 28.45; O 3.97 1.98 28.45; Ba 3.97 3.97 30.39; O 1.98 1.98 30.52; Ti 1.98 1.98 32.39; O 1.98 3.97 32.53; O 3.97 1.98 32.53; Sr 3.97 3.97 34.27; O 1.98 1.98 34.43; Mo 1.98 1.98 36.39; O 3.97 1.98 36.43; O 1.98 3.97 36.43; Sr 3.97 3.97 38.34; O 1.98 1.98 38.40; Mo 1.98 1.98 40.38; O 3.97 1.98 40.38; O 1.98 3.97 40.38; Sr 3.97 3.97 42.35; O 1.98 1.98 42.36; O 3.97 1.98 44.34; O 1.98 3.97 44.34; Mo 1.98 1.98 44.37; Sr 3.97 3.97 46.23; O 1.98 1.98 46.38"}}, "polarised_downwards": {"outcome": "It stays polar, with 92% of the bulk's polarisation across its middle.", "between_the_outermost_cation_planes_A": 32.39, "barriers_at_the_bottom_and_top_eV": {"HSE06's edges on r²SCAN+rVV10's line-up": {"for_electrons": [0.55, 0.75], "for_holes": [2.78, 2.58]}, "r²SCAN+rVV10": {"for_electrons": [0.16, 0.36], "for_holes": [2.06, 1.86]}, "PBEsol": {"for_electrons": [-0.01, 0.25], "for_holes": [1.83, 1.57]}, "LDA": {"for_electrons": [-0.04, 0.23], "for_holes": [1.81, 1.54]}, "RPBE": {"for_electrons": [0.03, 0.3], "for_holes": [1.87, 1.61]}, "TASK": {"for_electrons": [0.25, 0.5], "for_holes": [2.37, 2.12]}, "PBEsol_on_a_finer_k-mesh": {"for_electrons": [0.03, 0.19], "for_holes": [1.79, 1.63]}, "r²SCAN+rVV10_with_spin": {"for_electrons": [0.0, 0.27], "for_holes": [2.22, 1.95]}}, "upward_field_in_the_film_MV_per_cm": {"r²SCAN+rVV10": 0.6, "PBEsol": 0.8, "LDA": 0.8, "RPBE": 0.8, "TASK": 0.8}, "r²SCAN+rVV10_in_the_middle": {"upward_polarisation_of_its_structure_at_no_field_uC_per_cm2": -31.8, "upward_displacement_field_uC_per_cm2": -31.4, "strain_across_the_film_percent": -0.3}, "r²SCAN+rVV10_cation_planes_from_the_bottom": {"height_A": [0.0, 2.05, 4.02, 6.1, 8.06, 10.15, 12.11, 14.2, 16.16, 18.25, 20.21, 22.3, 24.26, 26.35, 28.32, 30.39, 32.39], "cations'_offset_above_their_layer's_anions_A": [-0.09, -0.12, -0.13, -0.11, -0.13, -0.11, -0.13, -0.11, -0.13, -0.11, -0.13, -0.11, -0.13, -0.12, -0.13, -0.13, -0.14], "that_offset_in_the_bulk_A": [-0.14, -0.13, -0.14, -0.13, -0.14, -0.13, -0.14, -0.13, -0.14, -0.13, -0.14, -0.13, -0.14, -0.13, -0.14, -0.13, -0.14], "states_at_the_Fermi_level_per_eV_and_cation": [0.076, 0.0014, 0.0044, 3.1e-05, 0.00033, 1.8e-06, 2.8e-05, 1.7e-07, 4.6e-06, 2.1e-07, 1.8e-05, 2.9e-06, 0.00025, 4.8e-05, 0.004, 0.0011, 0.075], "cations'_mean_Bader_charge_e": [2.28, 1.56, 2.29, 1.56, 2.29, 1.56, 2.29, 1.56, 2.29, 1.56, 2.29, 1.56, 2.29, 1.56, 2.29, 1.56, 2.29]}, "r²SCAN+rVV10_interfaces": {"bottom": {"outermost_cations_to_the_electrode's_first_plane_A": 1.88, "that_plane's_buckling_A": 0.12, "outermost_non-metals'_heights_beyond_those_cations_A": {"O": [-0.09, -0.09]}, "contacts_from_the_film_to_the_electrode": [{"pair": "Ti–O", "per_nm2": 6.4, "shortest_and_mean_A": [1.82, 1.82]}, {"pair": "O–Sr", "per_nm2": 25.4, "shortest_and_mean_A": [2.83, 2.83]}, {"pair": "Ti–Sr", "per_nm2": 25.4, "shortest_and_mean_A": [3.41, 3.41]}, {"pair": "Ba–Sr", "per_nm2": 6.4, "shortest_and_mean_A": [3.99, 3.99]}], "Bader_charge_of_the_electrode's_nearer_half_e_per_nm2": 0.54, "outermost_non-metals'_mean_Bader_charges_e": {"O": -1.32}, "search": "Of 2 structures relaxed on PET-MAD, no other was distinct and low enough to try in DFT."}, "top": {"outermost_cations_to_the_electrode's_first_plane_A": 1.95, "that_plane's_buckling_A": 0.16, "outermost_non-metals'_heights_beyond_those_cations_A": {"O": [0.14, 0.14]}, "contacts_from_the_film_to_the_electrode": [{"pair": "Ti–O", "per_nm2": 6.4, "shortest_and_mean_A": [2.04, 2.04]}, {"pair": "O–Sr", "per_nm2": 25.4, "shortest_and_mean_A": [2.64, 2.64]}, {"pair": "Ti–Sr", "per_nm2": 25.4, "shortest_and_mean_A": [3.37, 3.37]}, {"pair": "Ba–Sr", "per_nm2": 6.4, "shortest_and_mean_A": [3.88, 3.88]}], "Bader_charge_of_the_electrode's_nearer_half_e_per_nm2": 2.12, "outermost_non-metals'_mean_Bader_charges_e": {"O": -1.32}, "search": "Of 2 structures relaxed on PET-MAD, no other was distinct and low enough to try in DFT."}}, "r²SCAN+rVV10_structure": {"formula": "Ti9O46Ba8Sr8Ru3Mo3", "cell_A": [[3.965, 0.0, 0.0], [0.0, 3.965, 0.0], [-1.983, -1.983, 62.233]], "atoms_x_y_z_A": "O 1.98 1.98 -13.68; Sr 0.00 0.00 -13.33; Ru 1.98 1.98 -11.65; O 0.00 1.98 -11.65; O 1.98 0.00 -11.65; O 1.98 1.98 -9.66; Sr 0.00 0.00 -9.62; Ru 1.98 1.98 -7.72; O 0.00 1.98 -7.71; O 1.98 0.00 -7.71; Sr 0.00 0.00 -5.79; O 1.98 1.98 -5.77; Ru 1.98 1.98 -3.82; O 0.00 1.98 -3.76; O 1.98 0.00 -3.76; Sr 0.00 0.00 -1.94; O 1.98 1.98 -1.82; Ti 1.98 1.98 0.00; O 1.98 0.00 0.09; O 0.00 1.98 0.09; Ba 0.00 0.00 2.05; O 1.98 1.98 2.17; Ti 1.98 1.98 4.02; O 1.98 0.00 4.15; O 0.00 1.98 4.15; Ba 0.00 0.00 6.10; O 1.98 1.98 6.22; Ti 1.98 1.98 8.06; O 1.98 0.00 8.19; O 0.00 1.98 8.19; Ba 0.00 0.00 10.15; O 1.98 1.98 10.27; Ti 1.98 1.98 12.11; O 1.98 0.00 12.24; O 0.00 1.98 12.24; Ba 0.00 0.00 14.20; O 1.98 1.98 14.31; Ti 1.98 1.98 16.16; O 1.98 0.00 16.29; O 0.00 1.98 16.29; Ba 0.00 0.00 18.25; O 1.98 1.98 18.37; Ti 1.98 1.98 20.21; O 1.98 0.00 20.34; O 0.00 1.98 20.34; Ba 0.00 0.00 22.30; O 1.98 1.98 22.42; Ti 1.98 1.98 24.26; O 1.98 0.00 24.39; O 0.00 1.98 24.39; Ba 0.00 0.00 26.35; O 1.98 1.98 26.47; Ti 1.98 1.98 28.32; O 1.98 0.00 28.44; O 0.00 1.98 28.44; Ba 0.00 0.00 30.39; O 1.98 1.98 30.52; Ti 1.98 1.98 32.39; O 1.98 0.00 32.53; O 0.00 1.98 32.53; Sr 0.00 0.00 34.26; O 1.98 1.98 34.43; Mo 1.98 1.98 36.38; O 0.00 1.98 36.42; O 1.98 0.00 36.42; Sr 0.00 0.00 38.34; O 1.98 1.98 38.39; Mo 1.98 1.98 40.37; O 0.00 1.98 40.37; O 1.98 0.00 40.37; Sr 0.00 0.00 42.34; O 1.98 1.98 42.35; O 0.00 1.98 44.34; O 1.98 0.00 44.34; Mo 1.98 1.98 44.36; Sr 0.00 0.00 46.23; O 1.98 1.98 46.38"}}, "notes_on_the_results": {"doubts": ["With the film polarised upwards, it didn't keep its starting state throughout. Its polarisation reversed.", "With the film polarised upwards, a finer k-mesh moves PBEsol's barriers by up to 0.066 eV (3.6% of its gap), and the voltage across the film from 0.242 to 0.145 V (by 40%).", "With the film polarised upwards, spin moves r²SCAN+rVV10's barriers by up to 0.153 eV (6.9% of its gap), and the voltage across the film from 0.181 to 0.241 V (by 33%).", "With the film polarised upwards, in r²SCAN+rVV10 a band edge at a face is within 0.3 eV of the Fermi level or past it, so carriers may spill into the film and screen it more than they would with the true gap.", "With the film polarised downwards, a finer k-mesh moves PBEsol's barriers by up to 0.062 eV (3.4% of its gap), and the voltage across the film from 0.259 to 0.161 V (by 38%).", "With the film polarised downwards, spin moves r²SCAN+rVV10's barriers by up to 0.156 eV (7.0% of its gap), and the voltage across the film from 0.204 to 0.268 V (by 31%).", "With the film polarised downwards, in r²SCAN+rVV10 a band edge at a face is within 0.3 eV of the Fermi level or past it, so carriers may spill into the film and screen it more than they would with the true gap."]}, "run_times": ["r²SCAN+rVV10 relaxation of the film's bulk crystal in VASP (5 atoms): 494 s on 32 vCPUs (AMD EPYC).", "r²SCAN+rVV10, PBEsol, LDA, RPBE, TASK band edges of the film's bulk crystal in VASP (5 atoms): 51 s on 32 vCPUs (AMD EPYC).", "HSE06 band edges of the film's bulk crystal in VASP (5 atoms): 881 s on 32 vCPUs (AMD EPYC).", "r²SCAN+rVV10 Berry phases and PBEsol optical permittivity of the film's bulk crystal in VASP (5 atoms): 1,003 s on 32 vCPUs (AMD EPYC).", "r²SCAN+rVV10 relaxation of an electrode's bulk crystal in VASP, 2 runs (5 atoms): 350 to 482 s each on 16 vCPUs (AMD EPYC).", "search for an interface's structure with the learned potential PET-MAD, 4 runs (35 atoms): 34 to 50 s each on 8 vCPUs (AMD EPYC, Intel Xeon).", "search for the contact between two electrodes with the learned potential PET-MAD (34 atoms): 117 s on 32 vCPUs (AMD EPYC).", "first relaxation of a capacitor with the learned potential PET-MAD, 2 runs (77 atoms): 18 to 22 s each on 8 vCPUs (AMD EPYC).", "r²SCAN+rVV10 relaxation of a capacitor in VASP, with steps from PET-MAD, 3 runs (77 atoms): 1,174 to 3,276 s each on 32 vCPUs (AMD EPYC, Intel Xeon).", "r²SCAN+rVV10 single point of a capacitor in VASP, with Bader charges by critic2, 2 runs (77 atoms): 741 to 1,026 s each on 32 vCPUs (AMD EPYC, Intel Xeon).", "PBEsol, LDA, RPBE single points of a capacitor in VASP, 2 runs (77 atoms): 669 to 805 s each on 32 vCPUs (AMD EPYC, Intel Xeon).", "PBEsol single point of a capacitor in VASP, 2 runs (77 atoms): 483 to 588 s each on 32 vCPUs (AMD EPYC, Intel Xeon).", "r²SCAN+rVV10 single point of a capacitor with spin in VASP, 2 runs (77 atoms): 2,437 to 2,768 s each on 32 vCPUs (AMD EPYC, Intel Xeon).", "TASK single point of a capacitor in VASP, 2 runs (77 atoms): 571 to 1,087 s each on 32 vCPUs (AMD EPYC).", "r²SCAN+rVV10 band edges and Berry phase of a crystal that repeats the film's middle in VASP, 2 runs (5 atoms): 90 to 107 s each on 32 vCPUs (Intel Xeon)."]}